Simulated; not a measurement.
{"material": "amorphous SiO₂/largely crystalline HfO₂ with an oxide layer of 75% Ti and 25% Ge", "family": "dipole layers between amorphous silica and largely crystalline hafnia", "design": {"dopant": "Ti", "codopant": "Ge", "share": 25}, "added_cations_1e14_per_cm2": {"Ge": 1.81, "Ti": 5.44}, "method": "Learned potentials made this structure. NEP89 quenched the two films, and PET-MAD relaxed them, and then, with every mass set to 25 u, melted the middle of the stack at 5000 K, held it at 3200 K for 4.5 ps, cooled it to 1400 K in 9 ps and then to 100 K, and relaxed it. r²SCAN at 500 eV (PAW, Γ point, dipole correction) then relaxed it for up to 12 steps, towards 0.12 eV/Å. Atoms tagged 0 stayed where the potentials put them, and those tagged 2 moved as one body. The undoped stacks' and crystalline oxides' values were calculated beforehand in the DFT code, with the same PAW files. A threshold shift is the vacuum step of a blank, which is the same stack with a layer of HfO₂, less this stack's.", "check_against_measurements": "This method missed its check: for six elements, differences between mean shifts were 0.32 V off, where 0.25 was allowed and predicting no change gives 0.44. That supports a large change's direction, and not its size. The other quantities are unchecked. No measured shift was compared for Ge. Measured with Ti alone, in other stacks: about +0.25 V for 1 nm of its oxide (Maeng et al., Applied Physics Letters 96, 082905, 2010).", "limits": "There is no silicon channel, gate metal or fixed charge, and the layer was put at the interface by hand. The potentials have no explicit long-range electrostatics. PET-MAD's energies favour large dipoles more than r²SCAN's do, so it probably exaggerates differences between layers. The slab's free faces can set its gap. The melt's height is fixed by an assumed volume for each oxide, which the added thickness mostly repeats.", "note": "This is one small glass. Its step scatters from glass to glass by 0.6 to 1.2 V, depending on the layer, so only the mean of many is a prediction. A state's shares are as the DFT code divides it among the atoms, and another division would give other shares.", "zero_of_the_shifts": "The blank only adds HfO₂ to HfO₂, which should shift nothing, yet its vacuum step lies 0.26 ± 0.05 V from that of the stack with no layer, for an unknown cause. So the zero of these shifts is unsure by about that much, and those from the blank were mostly more negative than the measured ones. This layer's mean shift is negative from the blank and positive from the stack with no layer, so the calculation doesn't show which way it moves a threshold.", "threshold_shift_of_all_cells_V": {"mean": -0.078, "standard_error": 0.054, "cells": 124, "mean_from_the_stack_with_no_layer": 0.187}, "r2SCAN": {"vacuum_step_hafnia_less_silica_eV": -1.94, "slab_gap_eV": 3.434, "highest_filled_state_shares": {"O": 0.92, "Si": 0.0, "Hf": 0.03, "Ti": 0.05, "Ge": 0.0}, "lowest_empty_state_shares": {"O": 0.21, "Si": 0.01, "Hf": 0.03, "Ti": 0.75, "Ge": 0.01}, "threshold_shift_V": 0.347, "largest_force_left_eV_per_angstrom": 0.083, "dopants": {"Ge": {"effective_coordination_number": 4.14, "oxygen_bond_angstrom": 1.798, "share_of_its_oxygens_on_Si": 0.11, "share_of_its_oxygens_on_Hf": 0.67}, "Ti": {"effective_coordination_number": 4.36, "oxygen_bond_angstrom": 1.874, "share_of_its_oxygens_on_Si": 0.17, "share_of_its_oxygens_on_Hf": 0.57}}, "Si_O_Si_bridges": 45, "oxygens_on_one_Si": 6, "O_O_bonds": 0}, "structure_from_the_learned_potentials": {"cell_angstrom": [10.5, 10.5, 29.0], "elements": "O O O Si O O Si O O Si Si Si O O Si Si O Si O Si O Si Si Si O O Si O Si O O O Si Si O O Si O O Si O O Si O O O O O O O O O O Si O Si Si O O Si O O O O O O O O Si O O O O O O O Hf Hf Hf Hf Hf Hf O Hf O Hf O O O O Hf O Hf O O O Hf O O Hf O O O O O O Hf Hf O O O O Hf Hf O O O O O O O O O O Hf O O O O O Hf Hf Hf Hf O Hf O Hf O O O O O Hf Ti O O Ti O O O O O O O O Ge O Ge Ti O O O Ti O O Ti Ti", "tags": "100100001000001110111101111100100010100001000010111100110001100001110101211222212111111212221122221122111111212121212111212221212211222212121221111111111111111111111111", "positions_angstrom": [[0.412, 10.119, 12.792], [1.394, 6.51, 7.491], [8.62, 4.161, 5.234], [0.622, 6.474, 10.902], [8.257, 10.079, 8.773], [5.277, 7.773, 5.705], [3.845, 8.242, 6.273], [9.301, 0.424, 6.672], [4.746, 8.308, 10.309], [4.896, 7.31, 8.984], [1.675, 0.043, 8.859], [8.517, 4.153, 8.361], [9.757, 8.275, 7.405], [2.667, 0.768, 7.822], [8.416, 10.057, 10.37], [7.144, 2.363, 11.091], [5.821, 2.187, 12.017], [6.628, 7.547, 6.559], [4.373, 5.884, 9.569], [2.868, 9.292, 14.254], [4.104, 1.997, 10.015], [7.29, 7.896, 12.3], [4.367, 3.67, 6.276], [4.376, 8.067, 11.903], [9.945, 9.636, 10.522], [9.995, 5.566, 11.657], [8.462, 5.136, 11.274], [1.083, 7.883, 11.594], [2.022, 5.938, 6.108], [6.277, 7.185, 8.126], [7.556, 8.857, 11.028], [3.202, 4.806, 6.142], [3.911, 0.792, 6.811], [8.727, 9.536, 7.323], [6.545, 2.664, 9.583], [3.847, 7.892, 7.877], [0.795, 9.496, 11.373], [3.892, 2.138, 5.853], [4.679, 3.568, 7.866], [0.535, 7.675, 8.211], [0.061, 2.708, 6.402], [8.011, 3.617, 11.708], [7.195, 4.681, 5.904], [7.486, 8.92, 6.491], [1.434, 8.998, 8.455], [0.747, 5.16, 5.391], [8.1, 8.399, 13.599], [3.81, 9.864, 6.031], [10.453, 6.961, 9.522], [8.009, 0.991, 11.028], [5.746, 8.117, 12.736], [3.293, 1.859, 12.658], [7.202, 4.192, 7.442], [10.064, 4.243, 6.053], [7.532, 6.327, 11.892], [3.505, 5.485, 10.901], [5.148, 2.332, 8.794], [7.341, 6.294, 5.843], [0.371, 0.977, 8.658], [4.276, 2.501, 11.568], [1.906, 10.345, 10.482], [2.702, 7.331, 5.519], [9.688, 4.899, 7.504], [8.979, 2.593, 8.478], [5.714, 4.137, 5.426], [1.908, 5.521, 10.627], [4.013, 4.095, 11.479], [8.301, 5.041, 9.671], [9.943, 1.676, 7.526], [3.762, 6.59, 12.047], [5.21, 1.019, 7.807], [3.335, 9.053, 12.715], [10.202, 0.812, 23.766], [4.114, 9.051, 15.231], [10.111, 1.726, 19.82], [1.452, 3.206, 21.751], [3.205, 4.623, 22.232], [1.452, 1.96, 23.338], [8.458, 7.205, 23.342], [10.094, 5.559, 18.258], [6.704, 4.624, 22.231], [8.498, 2.951, 19.623], [0.527, 3.615, 17.777], [8.489, 8.11, 19.675], [10.247, 4.288, 20.095], [3.339, 0.454, 18.343], [6.704, 7.042, 19.983], [8.464, 8.454, 21.759], [1.542, 8.419, 14.853], [1.454, 5.733, 21.951], [10.205, 9.869, 22.244], [1.456, 8.455, 21.758], [1.405, 2.889, 19.584], [1.591, 6.101, 18.602], [10.208, 8.501, 23.721], [3.204, 8.503, 23.714], [8.453, 1.958, 23.336], [3.202, 3.256, 23.707], [5.416, 4.095, 18.017], [6.797, 5.572, 18.54], [10.203, 3.254, 23.712], [4.953, 0.485, 21.948], [8.383, 6.772, 18.093], [10.341, 9.52, 20.05], [6.594, 9.593, 20.08], [10.18, 6.991, 19.821], [4.958, 8.136, 19.71], [0.054, 10.183, 14.704], [4.955, 5.737, 21.943], [1.31, 8.825, 17.776], [6.701, 3.254, 23.702], [3.335, 7.06, 19.948], [3.202, 9.871, 22.241], [6.774, 0.282, 18.423], [3.208, 6.06, 23.76], [6.723, 4.351, 20.163], [8.456, 0.481, 21.952], [8.386, 4.298, 18.152], [8.459, 9.529, 18.288], [8.586, 0.457, 14.619], [3.203, 0.815, 23.763], [6.517, 7.854, 15.948], [1.451, 0.483, 21.954], [4.951, 3.211, 21.748], [6.703, 9.872, 22.24], [5.087, 1.488, 18.156], [6.705, 6.061, 23.759], [0.208, 6.359, 16.462], [8.459, 3.206, 21.75], [8.456, 5.734, 21.948], [10.145, 0.245, 18.395], [5.043, 2.95, 19.675], [4.952, 1.961, 23.332], [4.956, 7.207, 23.338], [10.204, 6.059, 23.764], [10.205, 4.621, 22.236], [6.822, 1.803, 19.868], [1.455, 7.206, 23.343], [3.254, 4.346, 19.945], [6.706, 8.503, 23.712], [3.193, 9.606, 19.949], [4.954, 8.459, 21.756], [6.701, 0.814, 23.761], [1.513, 7.937, 19.702], [0.226, 2.741, 16.151], [3.125, 4.163, 17.225], [5.079, 6.688, 18.043], [7.842, 9.091, 15.294], [3.288, 1.863, 19.823], [4.114, 3.393, 14.814], [9.059, 2.936, 15.597], [1.494, 1.135, 18.41], [6.937, 0.025, 16.337], [3.443, 1.518, 16.34], [6.396, 2.564, 15.911], [4.919, 9.346, 17.951], [1.452, 7.543, 16.458], [3.13, 6.996, 16.654], [7.851, 1.61, 15.864], [3.329, 5.515, 18.293], [1.288, 2.895, 14.704], [0.128, 0.889, 16.36], [8.432, 1.523, 17.848], [2.892, 2.09, 14.455], [9.525, 8.84, 15.797], [2.187, 0.233, 14.52], [4.857, 8.042, 16.547], [4.666, 2.962, 16.468]]}, "structure_after_r2SCAN": {"cell_angstrom": [10.5, 10.5, 29.0], "elements": "O O O Si O O Si O O Si Si Si O O Si Si O Si O Si O Si Si Si O O Si O Si O O O Si Si O O Si O O Si O O Si O O O O O O O O O O Si O Si Si O O Si O O O O O O O O Si O O O O O O O Hf Hf Hf Hf Hf Hf O Hf O Hf O O O O Hf O Hf O O O Hf O O Hf O O O O O O Hf Hf O O O O Hf Hf O O O O O O O O O O Hf O O O O O Hf Hf Hf Hf O Hf O Hf O O O O O Hf Ti O O Ti O O O O O O O O Ge O Ge Ti O O O Ti O O Ti Ti", "tags": "100100001000001110111101111100100010100001000010111100110001100001110101211222212111111212221122221122111111212121212111212221212211222212121221111111111111111111111111", "positions_angstrom": [[0.823, 10.126, 12.853], [1.394, 6.51, 7.491], [8.62, 4.161, 5.234], [0.704, 6.479, 10.896], [8.257, 10.079, 8.773], [5.277, 7.773, 5.705], [3.845, 8.242, 6.273], [9.301, 0.424, 6.672], [4.856, 8.305, 10.304], [4.896, 7.31, 8.984], [1.675, 0.043, 8.859], [8.517, 4.153, 8.361], [9.757, 8.275, 7.405], [2.667, 0.768, 7.822], [8.478, 10.015, 10.366], [7.22, 2.333, 11.043], [5.925, 2.233, 12.005], [6.628, 7.547, 6.559], [4.414, 5.88, 9.572], [3.441, 9.269, 14.331], [4.138, 2.013, 10.04], [7.5, 7.817, 12.277], [4.367, 3.67, 6.276], [4.594, 8.028, 11.898], [10.022, 9.727, 10.648], [10.116, 5.51, 11.629], [8.586, 5.069, 11.264], [1.173, 7.887, 11.587], [2.022, 5.938, 6.108], [6.277, 7.185, 8.126], [7.699, 8.729, 10.961], [3.202, 4.806, 6.142], [3.911, 0.792, 6.811], [8.727, 9.536, 7.323], [6.572, 2.644, 9.558], [3.847, 7.892, 7.877], [0.929, 9.509, 11.391], [3.892, 2.138, 5.853], [4.679, 3.568, 7.866], [0.535, 7.675, 8.211], [0.061, 2.708, 6.402], [8.167, 3.533, 11.644], [7.195, 4.681, 5.904], [7.486, 8.92, 6.491], [1.434, 8.998, 8.455], [0.747, 5.16, 5.391], [8.385, 8.393, 13.499], [3.81, 9.864, 6.031], [10.488, 6.977, 9.545], [8.001, 0.917, 11.028], [5.966, 8.005, 12.726], [3.509, 1.855, 12.735], [7.202, 4.192, 7.442], [10.064, 4.243, 6.053], [7.687, 6.233, 11.95], [3.578, 5.495, 10.919], [5.148, 2.332, 8.794], [7.341, 6.294, 5.843], [0.371, 0.977, 8.658], [4.381, 2.526, 11.576], [1.997, 10.346, 10.455], [2.702, 7.331, 5.519], [9.688, 4.899, 7.504], [8.979, 2.593, 8.478], [5.714, 4.137, 5.426], [1.993, 5.544, 10.621], [4.072, 4.108, 11.515], [8.333, 5.045, 9.672], [9.943, 1.676, 7.526], [3.879, 6.6, 12.057], [5.21, 1.019, 7.807], [3.686, 9.086, 12.746], [11.039, 0.742, 23.796], [4.726, 9.002, 15.256], [10.914, 1.679, 19.868], [2.29, 3.136, 21.78], [4.042, 4.553, 22.261], [2.289, 1.89, 23.367], [9.295, 7.135, 23.371], [10.867, 5.505, 18.308], [7.541, 4.554, 22.26], [9.29, 2.901, 19.662], [1.252, 3.551, 17.823], [9.274, 8.047, 19.699], [11.066, 4.231, 20.133], [4.128, 0.398, 18.392], [7.495, 6.968, 20.011], [9.301, 8.384, 21.788], [2.167, 8.341, 14.921], [2.291, 5.663, 21.98], [11.042, 9.799, 22.274], [2.293, 8.385, 21.787], [2.212, 2.837, 19.593], [2.376, 6.023, 18.669], [11.045, 8.431, 23.75], [4.041, 8.433, 23.744], [9.291, 1.888, 23.366], [4.039, 3.186, 23.736], [6.265, 4.007, 18.013], [7.582, 5.519, 18.55], [11.04, 3.184, 23.741], [5.79, 0.415, 21.977], [9.163, 6.73, 18.122], [11.184, 9.458, 20.089], [7.399, 9.513, 20.1], [10.967, 6.936, 19.859], [5.754, 8.066, 19.735], [0.65, 10.101, 14.767], [5.792, 5.667, 21.972], [2.083, 8.728, 17.805], [7.538, 3.184, 23.731], [4.132, 6.996, 19.984], [4.039, 9.801, 22.27], [7.565, 0.23, 18.473], [4.046, 5.99, 23.789], [7.538, 4.297, 20.184], [9.293, 0.411, 21.981], [9.183, 4.251, 18.193], [9.276, 9.491, 18.337], [9.222, 0.401, 14.646], [4.04, 0.745, 23.792], [7.16, 7.779, 15.959], [2.288, 0.413, 21.982], [5.788, 3.141, 21.777], [7.54, 9.802, 22.269], [5.878, 1.425, 18.198], [7.542, 5.991, 23.788], [0.965, 6.268, 16.52], [9.296, 3.136, 21.779], [9.293, 5.664, 21.977], [10.937, 0.209, 18.467], [5.852, 2.903, 19.691], [5.789, 1.891, 23.361], [5.794, 7.137, 23.367], [11.041, 5.989, 23.793], [11.042, 4.551, 22.265], [7.622, 1.74, 19.922], [2.292, 7.136, 23.372], [4.111, 4.319, 20.03], [7.543, 8.433, 23.741], [4.001, 9.548, 19.997], [5.792, 8.389, 21.785], [7.538, 0.744, 23.79], [2.301, 7.877, 19.749], [0.834, 2.667, 16.247], [3.89, 3.972, 17.454], [5.84, 6.624, 18.073], [8.401, 9.035, 15.221], [4.082, 1.824, 19.847], [4.734, 3.344, 14.877], [9.698, 2.879, 15.608], [2.287, 1.09, 18.417], [7.635, -0.048, 16.414], [4.197, 1.41, 16.372], [7.059, 2.468, 15.852], [5.647, 9.267, 17.972], [2.2, 7.452, 16.495], [3.866, 6.869, 16.672], [8.523, 1.542, 15.894], [4.102, 5.456, 18.38], [1.948, 2.927, 14.884], [0.777, 0.804, 16.426], [9.181, 1.491, 17.888], [3.482, 2.054, 14.564], [10.071, 8.668, 15.647], [2.745, 0.187, 14.642], [5.518, 7.978, 16.564], [5.376, 2.873, 16.495]]}, "run_times": ["melt and quench of 2 cells with the learned potential PET-MAD, 64 runs (168 atoms): 2,078 to 5,121 s each on 4 vCPUs (AMD EPYC, Intel Xeon).", "r²SCAN relaxation, 128 runs (168 atoms): 101 to 669 s each on 16 vCPUs (AMD EPYC, Intel Xeon).", "HSE06 single point, 4 runs (168 atoms): 376 to 597 s each on 16 vCPUs (AMD EPYC)."]}